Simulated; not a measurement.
{"series": "exchange with a surface group, as the crystal changes (reaction: AsH₃(g) + H* → AsH₂* + H₂(g); face: (001)-2×2; cover of the other sites: H; at a surface P atom)", "what_changes": "the crystal", "about": "These values are gathered from the members' own records, and the series may have further members that aren't given here. A pair of members is compared in the methods that have both. The methods disagree on it if two put it in opposite orders, each by more than any stated margin, and it's otherwise too close to tell if one is within that margin. Signs are counted likewise. A percentage is null where the mean size is within the margin. Agreement between methods doesn't show that they're right.", "quantities": [{"quantity": "the barrier from the lowest earlier minimum on the surface to the saddle, in eV", "methods_and_checks": ["Plane-wave PAW DFT on slabs in the DFT code, with no zero-point terms. A learned potential proposed the structures, r²SCAN+rVV10 converged them, and any other method is a single point on those. This sort of step hasn't been checked against measurements. Where 17 of our saddles' energies from the gas were set against experiments, mostly for small molecules on silicon and metals, r²SCAN+rVV10 was off by 0.38 eV on average (70% of their mean size), and too low in 16. On the same structures the error was 0.30 eV (55%) in rev-vdW-DF2, 0.28 eV (51%) in RPBE. RPBE has no dispersion term, so can put a state that dispersion binds, as it does a large adsorbed molecule, far too high. The methods' agreement is therefore also counted without it."], "members": [{"member": "GaP", "r²SCAN+rVV10": 1.34, "HSE06-D3(BJ)": 1.42, "rev-vdW-DF2": 1.21, "RPBE": 1.35, "ωB97M-V": 1.92}, {"member": "InP", "r²SCAN+rVV10": 1.46, "HSE06-D3(BJ)": 1.59, "rev-vdW-DF2": 1.29, "RPBE": 1.38, "ωB97M-V": 2.12}, {"member": "In₀.₅Ga₀.₅P", "r²SCAN+rVV10": 1.37, "HSE06-D3(BJ)": 1.48, "rev-vdW-DF2": 1.22, "RPBE": 1.33, "ωB97M-V": 2.0}], "agreement": {"margin": 0.03, "all methods but RPBE": {"on_each_member's_sign": {"agree": 3, "disagree": 0}, "on_each_pair's_order": {"agree": 2, "disagree": 0, "too_close_to_tell": 1}}, "all methods": {"on_each_member's_sign": {"agree": 3, "disagree": 0}, "on_each_pair's_order": {"agree": 1, "disagree": 0, "too_close_to_tell": 2}}, "HSE06-D3(BJ) against r²SCAN+rVV10": {"on_each_member's_sign": {"agree": 3, "disagree": 0}, "on_each_pair's_order": {"agree": 2, "disagree": 0, "too_close_to_tell": 1}, "mean_difference": 0.107, "mean_absolute_difference_as_percent_of_the_mean_size": 7.7, "mean_absolute_difference_in_changes_between_members_as_percent_of_their_mean_size": 41.7}, "rev-vdW-DF2 against r²SCAN+rVV10": {"on_each_member's_sign": {"agree": 3, "disagree": 0}, "on_each_pair's_order": {"agree": 2, "disagree": 0, "too_close_to_tell": 1}, "mean_difference": -0.15, "mean_absolute_difference_as_percent_of_the_mean_size": 10.8, "mean_absolute_difference_in_changes_between_members_as_percent_of_their_mean_size": 33.3}, "ωB97M-V against r²SCAN+rVV10": {"on_each_member's_sign": {"agree": 3, "disagree": 0}, "on_each_pair's_order": {"agree": 2, "disagree": 0, "too_close_to_tell": 1}, "mean_difference": 0.623, "mean_absolute_difference_as_percent_of_the_mean_size": 44.8, "mean_absolute_difference_in_changes_between_members_as_percent_of_their_mean_size": 66.7}, "RPBE against r²SCAN+rVV10": {"on_each_member's_sign": {"agree": 3, "disagree": 0}, "on_each_pair's_order": {"agree": 1, "disagree": 0, "too_close_to_tell": 2}, "mean_difference": -0.0367, "mean_absolute_difference_as_percent_of_the_mean_size": 3.1, "mean_absolute_difference_in_changes_between_members_as_percent_of_their_mean_size": 75.0}}}, {"quantity": "the largest rise on the whole way from the reactants to the products, any desorption included, in eV", "methods_and_checks": ["Plane-wave PAW DFT on slabs in the DFT code, with no zero-point terms. A learned potential proposed the structures, r²SCAN+rVV10 converged them, and any other method is a single point on those. This sort of step hasn't been checked against measurements. Where 17 of our saddles' energies from the gas were set against experiments, mostly for small molecules on silicon and metals, r²SCAN+rVV10 was off by 0.38 eV on average (70% of their mean size), and too low in 16. On the same structures the error was 0.30 eV (55%) in rev-vdW-DF2, 0.28 eV (51%) in RPBE. RPBE has no dispersion term, so can put a state that dispersion binds, as it does a large adsorbed molecule, far too high. The methods' agreement is therefore also counted without it."], "members": [{"member": "GaP", "r²SCAN+rVV10": 1.34, "HSE06-D3(BJ)": 1.42, "rev-vdW-DF2": 1.21, "RPBE": 1.52, "ωB97M-V": 1.92}, {"member": "InP", "r²SCAN+rVV10": 1.46, "HSE06-D3(BJ)": 1.59, "rev-vdW-DF2": 1.29, "RPBE": 1.52, "ωB97M-V": 2.12}, {"member": "In₀.₅Ga₀.₅P", "r²SCAN+rVV10": 1.37, "HSE06-D3(BJ)": 1.48, "rev-vdW-DF2": 1.22, "RPBE": 1.48, "ωB97M-V": 2.0}], "agreement": {"margin": 0.03, "all methods but RPBE": {"on_each_member's_sign": {"agree": 3, "disagree": 0}, "on_each_pair's_order": {"agree": 2, "disagree": 0, "too_close_to_tell": 1}}, "all methods": {"on_each_member's_sign": {"agree": 3, "disagree": 0}, "on_each_pair's_order": {"agree": 1, "disagree": 1, "too_close_to_tell": 1}}, "HSE06-D3(BJ) against r²SCAN+rVV10": {"on_each_member's_sign": {"agree": 3, "disagree": 0}, "on_each_pair's_order": {"agree": 2, "disagree": 0, "too_close_to_tell": 1}, "mean_difference": 0.107, "mean_absolute_difference_as_percent_of_the_mean_size": 7.7, "mean_absolute_difference_in_changes_between_members_as_percent_of_their_mean_size": 41.7}, "rev-vdW-DF2 against r²SCAN+rVV10": {"on_each_member's_sign": {"agree": 3, "disagree": 0}, "on_each_pair's_order": {"agree": 2, "disagree": 0, "too_close_to_tell": 1}, "mean_difference": -0.15, "mean_absolute_difference_as_percent_of_the_mean_size": 10.8, "mean_absolute_difference_in_changes_between_members_as_percent_of_their_mean_size": 33.3}, "ωB97M-V against r²SCAN+rVV10": {"on_each_member's_sign": {"agree": 3, "disagree": 0}, "on_each_pair's_order": {"agree": 2, "disagree": 0, "too_close_to_tell": 1}, "mean_difference": 0.623, "mean_absolute_difference_as_percent_of_the_mean_size": 44.8, "mean_absolute_difference_in_changes_between_members_as_percent_of_their_mean_size": 66.7}, "RPBE against r²SCAN+rVV10": {"on_each_member's_sign": {"agree": 3, "disagree": 0}, "on_each_pair's_order": {"agree": 1, "disagree": 0, "too_close_to_tell": 2}, "mean_difference": 0.117, "mean_absolute_difference_as_percent_of_the_mean_size": 8.4, "mean_absolute_difference_in_changes_between_members_as_percent_of_their_mean_size": 100.0}}}, {"quantity": "the saddle's energy from the gas, in eV", "methods_and_checks": ["Plane-wave PAW DFT on slabs in the DFT code, with no zero-point terms. A learned potential proposed the structures, r²SCAN+rVV10 converged them, and any other method is a single point on those. This sort of step hasn't been checked against measurements. Where 17 of our saddles' energies from the gas were set against experiments, mostly for small molecules on silicon and metals, r²SCAN+rVV10 was off by 0.38 eV on average (70% of their mean size), and too low in 16. On the same structures the error was 0.30 eV (55%) in rev-vdW-DF2, 0.28 eV (51%) in RPBE. RPBE has no dispersion term, so can put a state that dispersion binds, as it does a large adsorbed molecule, far too high. The methods' agreement is therefore also counted without it."], "members": [{"member": "GaP", "r²SCAN+rVV10": 1.07, "HSE06-D3(BJ)": 1.02, "rev-vdW-DF2": 0.96, "RPBE": 1.52, "ωB97M-V": 1.59}, {"member": "InP", "r²SCAN+rVV10": 1.11, "HSE06-D3(BJ)": 1.1, "rev-vdW-DF2": 0.99, "RPBE": 1.52, "ωB97M-V": 1.72}, {"member": "In₀.₅Ga₀.₅P", "r²SCAN+rVV10": 1.04, "HSE06-D3(BJ)": 1.01, "rev-vdW-DF2": 0.93, "RPBE": 1.48, "ωB97M-V": 1.6}], "agreement": {"margin": 0.03, "all methods but RPBE": {"on_each_member's_sign": {"agree": 3, "disagree": 0}, "on_each_pair's_order": {"agree": 1, "disagree": 0, "too_close_to_tell": 2}}, "all methods": {"on_each_member's_sign": {"agree": 3, "disagree": 0}, "on_each_pair's_order": {"agree": 1, "disagree": 0, "too_close_to_tell": 2}}, "HSE06-D3(BJ) against r²SCAN+rVV10": {"on_each_member's_sign": {"agree": 3, "disagree": 0}, "on_each_pair's_order": {"agree": 2, "disagree": 0, "too_close_to_tell": 1}, "mean_difference": -0.03, "mean_absolute_difference_as_percent_of_the_mean_size": 2.8, "mean_absolute_difference_in_changes_between_members_as_percent_of_their_mean_size": 57.1}, "rev-vdW-DF2 against r²SCAN+rVV10": {"on_each_member's_sign": {"agree": 3, "disagree": 0}, "on_each_pair's_order": {"agree": 1, "disagree": 0, "too_close_to_tell": 2}, "mean_difference": -0.113, "mean_absolute_difference_as_percent_of_the_mean_size": 10.6, "mean_absolute_difference_in_changes_between_members_as_percent_of_their_mean_size": 14.3}, "ωB97M-V against r²SCAN+rVV10": {"on_each_member's_sign": {"agree": 3, "disagree": 0}, "on_each_pair's_order": {"agree": 2, "disagree": 0, "too_close_to_tell": 1}, "mean_difference": 0.563, "mean_absolute_difference_as_percent_of_the_mean_size": 52.5, "mean_absolute_difference_in_changes_between_members_as_percent_of_their_mean_size": 128.6}, "RPBE against r²SCAN+rVV10": {"on_each_member's_sign": {"agree": 3, "disagree": 0}, "on_each_pair's_order": {"agree": 1, "disagree": 0, "too_close_to_tell": 2}, "mean_difference": 0.433, "mean_absolute_difference_as_percent_of_the_mean_size": 40.4, "mean_absolute_difference_in_changes_between_members_as_percent_of_their_mean_size": 57.1}}}, {"quantity": "the adsorption energy, in eV", "methods_and_checks": ["Plane-wave PAW DFT on slabs in the DFT code, with no zero-point terms. A learned potential proposed the structures, r²SCAN+rVV10 converged them, and any other method is a single point on those. This sort of step hasn't been checked against measurements. Where 17 of our saddles' energies from the gas were set against experiments, mostly for small molecules on silicon and metals, r²SCAN+rVV10 was off by 0.38 eV on average (70% of their mean size), and too low in 16. On the same structures the error was 0.30 eV (55%) in rev-vdW-DF2, 0.28 eV (51%) in RPBE. RPBE has no dispersion term, so can put a state that dispersion binds, as it does a large adsorbed molecule, far too high. The methods' agreement is therefore also counted without it."], "members": [{"member": "GaP", "r²SCAN+rVV10": -0.27, "HSE06-D3(BJ)": -0.41, "rev-vdW-DF2": -0.25, "RPBE": 0.17, "ωB97M-V": -0.33}, {"member": "InP", "r²SCAN+rVV10": -0.35, "HSE06-D3(BJ)": -0.49, "rev-vdW-DF2": -0.3, "RPBE": 0.14, "ωB97M-V": -0.41}, {"member": "In₀.₅Ga₀.₅P", "r²SCAN+rVV10": -0.33, "HSE06-D3(BJ)": -0.47, "rev-vdW-DF2": -0.29, "RPBE": 0.15, "ωB97M-V": -0.39}], "agreement": {"margin": 0.03, "all methods but RPBE": {"on_each_member's_sign": {"agree": 3, "disagree": 0}, "on_each_pair's_order": {"agree": 2, "disagree": 0, "too_close_to_tell": 1}}, "all methods": {"on_each_member's_sign": {"agree": 0, "disagree": 3}, "on_each_pair's_order": {"agree": 0, "disagree": 0, "too_close_to_tell": 3}}, "HSE06-D3(BJ) against r²SCAN+rVV10": {"on_each_member's_sign": {"agree": 3, "disagree": 0}, "on_each_pair's_order": {"agree": 2, "disagree": 0, "too_close_to_tell": 1}, "mean_difference": -0.14, "mean_absolute_difference_as_percent_of_the_mean_size": 44.2, "mean_absolute_difference_in_changes_between_members_as_percent_of_their_mean_size": 0.0}, "rev-vdW-DF2 against r²SCAN+rVV10": {"on_each_member's_sign": {"agree": 3, "disagree": 0}, "on_each_pair's_order": {"agree": 2, "disagree": 0, "too_close_to_tell": 1}, "mean_difference": 0.0367, "mean_absolute_difference_as_percent_of_the_mean_size": 11.6, "mean_absolute_difference_in_changes_between_members_as_percent_of_their_mean_size": 37.5}, "ωB97M-V against r²SCAN+rVV10": {"on_each_member's_sign": {"agree": 3, "disagree": 0}, "on_each_pair's_order": {"agree": 2, "disagree": 0, "too_close_to_tell": 1}, "mean_difference": -0.06, "mean_absolute_difference_as_percent_of_the_mean_size": 18.9, "mean_absolute_difference_in_changes_between_members_as_percent_of_their_mean_size": 0.0}, "RPBE against r²SCAN+rVV10": {"on_each_member's_sign": {"agree": 0, "disagree": 3}, "on_each_pair's_order": {"agree": 0, "disagree": 0, "too_close_to_tell": 3}, "mean_difference": 0.47, "mean_absolute_difference_as_percent_of_the_mean_size": 148.4, "mean_absolute_difference_in_changes_between_members_as_percent_of_their_mean_size": 62.5}}}, {"quantity": "the reaction energy, in eV", "methods_and_checks": ["Plane-wave PAW DFT on slabs in the DFT code, with no zero-point terms. A learned potential proposed the structures, r²SCAN+rVV10 converged them, and any other method is a single point on those. This sort of step hasn't been checked against measurements. Where 17 of our saddles' energies from the gas were set against experiments, mostly for small molecules on silicon and metals, r²SCAN+rVV10 was off by 0.38 eV on average (70% of their mean size), and too low in 16. On the same structures the error was 0.30 eV (55%) in rev-vdW-DF2, 0.28 eV (51%) in RPBE. RPBE has no dispersion term, so can put a state that dispersion binds, as it does a large adsorbed molecule, far too high. The methods' agreement is therefore also counted without it."], "members": [{"member": "GaP", "r²SCAN+rVV10": -0.3, "HSE06-D3(BJ)": -0.41, "rev-vdW-DF2": -0.36, "RPBE": -0.05, "ωB97M-V": -0.25}, {"member": "InP", "r²SCAN+rVV10": -0.28, "HSE06-D3(BJ)": -0.36, "rev-vdW-DF2": -0.32, "RPBE": -0.05, "ωB97M-V": -0.21}, {"member": "In₀.₅Ga₀.₅P", "r²SCAN+rVV10": -0.29, "HSE06-D3(BJ)": -0.39, "rev-vdW-DF2": -0.34, "RPBE": -0.04, "ωB97M-V": -0.23}], "agreement": {"margin": 0.03, "all methods but RPBE": {"on_each_member's_sign": {"agree": 3, "disagree": 0}, "on_each_pair's_order": {"agree": 0, "disagree": 0, "too_close_to_tell": 3}}, "all methods": {"on_each_member's_sign": {"agree": 3, "disagree": 0}, "on_each_pair's_order": {"agree": 0, "disagree": 0, "too_close_to_tell": 3}}, "HSE06-D3(BJ) against r²SCAN+rVV10": {"on_each_member's_sign": {"agree": 3, "disagree": 0}, "on_each_pair's_order": {"agree": 0, "disagree": 0, "too_close_to_tell": 3}, "mean_difference": -0.0967, "mean_absolute_difference_as_percent_of_the_mean_size": 33.3, "mean_absolute_difference_in_changes_between_members_as_percent_of_their_mean_size": null}, "rev-vdW-DF2 against r²SCAN+rVV10": {"on_each_member's_sign": {"agree": 3, "disagree": 0}, "on_each_pair's_order": {"agree": 0, "disagree": 0, "too_close_to_tell": 3}, "mean_difference": -0.05, "mean_absolute_difference_as_percent_of_the_mean_size": 17.2, "mean_absolute_difference_in_changes_between_members_as_percent_of_their_mean_size": null}, "ωB97M-V against r²SCAN+rVV10": {"on_each_member's_sign": {"agree": 3, "disagree": 0}, "on_each_pair's_order": {"agree": 0, "disagree": 0, "too_close_to_tell": 3}, "mean_difference": 0.06, "mean_absolute_difference_as_percent_of_the_mean_size": 20.7, "mean_absolute_difference_in_changes_between_members_as_percent_of_their_mean_size": null}, "RPBE against r²SCAN+rVV10": {"on_each_member's_sign": {"agree": 3, "disagree": 0}, "on_each_pair's_order": {"agree": 0, "disagree": 0, "too_close_to_tell": 3}, "mean_difference": 0.243, "mean_absolute_difference_as_percent_of_the_mean_size": 83.9, "mean_absolute_difference_in_changes_between_members_as_percent_of_their_mean_size": null}}}]}